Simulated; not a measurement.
{"title": "A matched pair for the selective deposition of Mo: MoCl₅, with hexyne as the inhibitor, on Mo(110) and on HfO₂", "precursor": "MoCl₅ [molybdenum pentachloride]", "inhibitor": "hexyne [3-hexyne]", "co-reactant": "H₂ [hydrogen]", "series": ["Selective deposition: MoCl₅ [molybdenum pentachloride], after each inhibitor, on two surfaces. The first is bare Mo(110), and the second is amorphous HfO₂ with 6.7 OH per nm²", "Selective deposition: MoCl₅ [molybdenum pentachloride], after hexyne [3-hexyne], on two surfaces. The first is bare Mo(110), and the second is each member in turn"], "method": "Plane-wave PAW DFT, on periodic slabs. Learned potentials quenched any glass and proposed the poses and paths, and r²SCAN+rVV10 refined the lowest, so it gives the structures, bond lengths and charges. The other functionals' energies are single points on those structures, with hybrids only where the slab has a gap. A lower pose or path may exist, and only a few sorts of first reaction were searched. On a layer those were up to three sorts at what is left of the surface, and one attack on the inhibitor.", "known_errors": "Such calculations failed our test of whether they predict a measured selectivity. A kinetic rule, which we fixed beforehand, turned their energies into a call of growth on one surface, on the other, or with no selectivity. It was right for 22 of 50 published cases (44%), where always saying “no selectivity” is right for 25. Of the 25 selective cases it got 6 and had 3 backwards, and it called 9 of the other 25 selective. Where all the functionals agreed it was right for 19 of 38. On 24 further cases it got 11, as does that same guess. This tests the slabs, the energies and that rule together, and says nothing of any one energy's accuracy. The simpler comparisons of rates that are given here weren't tested themselves, and neither they nor the methods' agreement should be read as a forecast of whether or where a film grows. Each surface is one small, ideal patch, which is taken to stay as it is. A rate is that of the most reactive site that was found, however scarce, so a face with few such sites can seem as reactive as one with many. Steps, grain boundaries, dirt, later reactions, the precursor's decomposition in the gas and the growth of nuclei are left out, so a ratio of first steps' rates isn't a film's selectivity. This method's transition states missed our check against measurements: r²SCAN+rVV10 put 18 of 19, mostly of small molecules on silicon and metals, lower against the gas than experiments do, and was off by 0.38 eV on average (76% of their mean size, or 3.7 decades in a rate at 250 °C), and rev-vdW-DF2 by 0.30 eV (59%). A second check judged r²SCAN+rVV10's mean errors by pass marks that we fixed beforehand. Its measurements are mostly of small molecules, and its desorptions mostly of weakly bound ones, near 200 K. The 55 free-energy barriers to desorption from metals were 22% off, mostly too high, which passes, but is no better than guessing one value for all (rev-vdW-DF2 was 30% off, mostly too low, and misses). Without Au and Ag r²SCAN+rVV10's error is 32%, which would miss. The 31 on bare oxides and graphite were 18% off, which passes (rev-vdW-DF2 was 29% off, and misses). The 20 prefactors of desorption were 1.5 decades off, mostly too high, which only just passes, but is no better than guessing one value for all. The 16 free-energy barriers to a first reaction on metals were 26% off, mostly too low, which misses (rev-vdW-DF2 was 26% off, mostly too low, and misses). The 14 free-energy barriers to a layer's decomposition on metals were 51% off, mostly too high, which misses, and is no better than guessing one value for all (rev-vdW-DF2 was 50% off, and misses). The worst was four times too high, in a perfect layer that left its fragments no free site, and 3 more layers gave no value. The 10 chances that a precursor reacts at a collision were 4.2 decades off, too high in 8, which misses, and is no better than guessing one value for all (rev-vdW-DF2 was 4.0 decades off, too high in 8, and misses). About half of those references are our estimates from the dose that saturates a face, whereas the calculation is for its best site. The 12 chances that H₂ or CH₄ reacts at a collision with a metal were 1.6 decades off, too high in 12, which passes (rev-vdW-DF2 was 1.0 decades off, too high in 10, and passes). The 43 full layers' densities were 27% off, which misses. On metals the outcome was right for 42 of 43 molecules that react on heating, and 18 of 27 that leave whole, which misses. Another 5 of its slowest cases hadn't ended. No rate was checked for a precursor of Mo, Ru or Hf, on a native oxide, or for any precursor on a layer.", "definitions": "Energies are electronic ones, in eV, with no zero-point term. A binding energy, a top and a reaction energy count from the surface and the molecule apart, and are negative where they lie lower. A reaction's top is its highest saddle, or what stands in for one, and its products may lie higher still. Its barrier is that top above the whole molecule's bound state, as it's given. No barrier was searched between that state and the gas or a path's start, so the desorption barrier is taken as the binding's size. A reaction's values are those of the site where its path was followed, and its product may lie lower at another. A table of the fastest reaction's rates takes each method's own fastest at each temperature. But on a layer each reaction's way in from the gas was followed too, and gives the top where it's the harder step. A layer's loss counts from the intact layer, with any co-reactant apart. It's that of one of the better-held molecules, so a weaker one may go sooner, and the last ones later. A method that has no value for it is given r²SCAN+rVV10's in the fates. Those and the uptakes are a freshly dosed layer's, before any co-reactant. A star marks what is bound to the surface, and ·H a molecule or ligand that has taken up a hydrogen.", "rates": {"about": "Rates are by transition-state theory, from each named method's energies on r²SCAN+rVV10's structures, with a value for each temperature. The spread is the range of the methods' logarithms. rev-vdW-DF2 and optB88-vdW are close kin, so their agreement shows little. Gases are ideal, with their translation, rigid rotation, symmetry number and spin. Calculated vibrations are r²SCAN+rVV10's harmonic ones, of the whole molecule and of the surface's light atoms that it engages. A small imaginary one counts as real, and any under 50 cm⁻¹ is raised to that. Vibrations from the clean face are r²SCAN+rVV10's harmonic ones for the same sort of state without the inhibitor, so they leave out any entropy that crowding takes. Estimated vibrations come from a rule of ours, which turns a gas's rigid motions into soft vibrations and is fitted to calculated ones, so their prefactors are only typical ones. On 919 calculated states, most of them outside that fit, it misses the free energy's thermal part by 12% on average (about 13-fold in a rate at 280 °C), and by far more with bulky ligands, so it's shifted to match a like calculated state where there is one. Every site is taken to cover 0.2 nm², to match the calculated one, to ignore its neighbours and to trap each molecule that strikes it while it's empty. Desorption follows from that by detailed balance. “At once” marks a constant over kT/h, about 10¹³ s⁻¹, where this theory fails and no spread is given. A reaction's rate is how fast an unreacted site is converted for good, if that were its only reaction. A product can fall back until its by-product leaves, or until a further step uses it up, which is assumed to take a second. Only the time that a site spends unreacted is counted, so a rate can exceed that step's. A reaction with no barrier, whose product lies below the bound molecule, is taken straight from the gas, with no wait as that molecule, so its rate is an upper limit. A layer's group that leaves as a molecule counts as lost only once it's in the gas. An H atom that splits off an arriving molecule on a metal is assumed not to return. The rate includes the wait for a molecule, so it can't exceed the collisions, and methods that all reach that limit may still differ on the barrier. Tunnelling, other conformers and a weakly bound molecule's free gliding are left out, so the spread isn't the whole error. These are single steps on an ideal face, and not rates of growth.", "celsius": [250, 400, 550], "pressures_Pa": {"precursor": 10, "inhibitor": 100, "co-reactant": 100}}, "surfaces": {"Mo(110)": {"is": "bare Mo(110)", "work_function_eV": {"r²SCAN+rVV10": 4.74}}, "HfO₂": {"is": "amorphous HfO₂ with 6.7 OH per nm²", "note": "This is one patch of 1.2 nm² of one glass, whose sites differ from each other and from other patches'.", "slab's_band_edges_from_the_vacuum_eV": {"r²SCAN+rVV10": {"highest_filled": -5.69, "lowest_empty": -1.4}, "HSE06-D3(BJ)": {"highest_filled": -6.39, "lowest_empty": -1.07}}}}, "precursor_on_the_clean_surfaces": {"Mo(110)": {"cell": "1.12 nm², 64 atoms before the gas, 3×3 k-points and 510 eV", "doubts": ["Some of these results are doubtful; see the notes after them."], "whole_molecule": {"held_by": "4 bonds between its Mo and the face's Mo and 8 bonds between its Cl and the face's Mo", "shortest_distances_Å": {"its Mo to the face's Mo": 2.58, "its Cl to the face's Mo": 2.41}, "its_most_stretched_bond": "Mo–Cl, by 16%", "bader_charge_of_the_bound_molecule_e": -1.8, "binding_energy_eV": {"r²SCAN+rVV10": -6.78, "rev-vdW-DF2": -6.31, "optB88-vdW": -6.23, "spread": "0.55 eV (8%)"}, "vibrations": "calculated", "desorption": {"log10_prefactor_per_second_at_400_C": 17.4, "log10_rate_constant_per_second": {"r²SCAN+rVV10": [-46.6, -32.3, -23.3], "rev-vdW-DF2": [-42.0, -28.8, -20.4], "optB88-vdW": [-41.3, -28.2, -19.9], "spread": [5.3, 4.1, 3.4]}}}, "fastest_reaction_by_r²SCAN+rVV10_at_400_C": {"equation": "MoCl₅ → MoCl₄* + Cl*", "doubts": ["Some of these results are doubtful; see the notes after them."], "sort": "scission of its Mo–Cl bond", "bader_charge_of_the_gas's_atoms_at_its_end_e": -2.19, "reaction_energy_eV": {"r²SCAN+rVV10": -7.56, "rev-vdW-DF2": -6.98, "optB88-vdW": -6.85, "spread": "0.71 eV (9%)"}, "vibrations": "calculated", "notes_on_the_results": {"doubts": ["No barrier was found on the path to its product, so its rate is an upper limit."]}}, "notes_on_the_results": {"doubts": ["The search for poses also met a reacted state (MoCl₅ → MoCl₃* + Cl* + Cl*) at about -7.7 eV in r²SCAN+rVV10, below the bound molecule and every product on the surface that is given. No path to it is given, so the molecule may be held more firmly than these values and rates suggest."]}}, "HfO₂": {"cell": "1.19 nm², 105 atoms before the gas, 1×1 k-points and 540 eV", "doubts": ["Some of these results are doubtful; see the notes after them."], "whole_molecule": {"held_by": "1 bond between its Mo and the face's O, 2 bonds between its Cl and the face's Hf and 2 hydrogen bonds between its Cl and the face's H", "shortest_distances_Å": {"its Mo to the face's O": 1.77, "its Cl to the face's Hf": 2.7, "its Cl to the face's H": 2.26}, "its_most_stretched_bond": "Mo–Cl, by 14%", "bader_charge_of_the_bound_molecule_e": -0.58, "binding_energy_eV": {"r²SCAN+rVV10": -2.93, "rev-vdW-DF2": -2.46, "optB88-vdW": -2.71, "HSE06-D3(BJ)": -3.1, "ωB97M-V": -3.12, "spread": "0.66 eV (23%)"}, "vibrations": "calculated", "desorption": {"log10_prefactor_per_second_at_400_C": 17.8, "log10_rate_constant_per_second": {"r²SCAN+rVV10": [-9.3, -3.2, 0.6], "rev-vdW-DF2": [-4.7, 0.4, 3.5], "optB88-vdW": [-7.1, -1.5, 2.0], "HSE06-D3(BJ)": [-10.8, -4.4, -0.4], "ωB97M-V": [-11.0, -4.6, -0.5], "spread": [6.3, 5.0, 4.0]}}}, "fastest_reaction_by_r²SCAN+rVV10_at_400_C": {"equation": "O–H* + MoCl₅ → O–MoCl₄* + HCl", "doubts": ["Some of these results are doubtful; see the notes after them."], "sort": "exchange of its Cl with the face's O–H", "lengths_at_its_top_Å": {"O–H, parting": 2.71, "H–Cl, forming": 1.29, "Mo–O, forming": 1.71}, "reaction_energy_with_the_by_product_in_the_gas_eV": {"r²SCAN+rVV10": -1.57, "rev-vdW-DF2": -1.34, "optB88-vdW": -1.49, "HSE06-D3(BJ)": -1.96, "ωB97M-V": -1.87, "spread": "0.62 eV (39%)"}, "the_same_with_the_product_settled_to_a_lower_form_which_the_rates_do_not_use_eV": {"r²SCAN+rVV10": -2.19, "rev-vdW-DF2": -1.84, "optB88-vdW": -2.0, "HSE06-D3(BJ)": -2.39, "ωB97M-V": -2.46, "spread": "0.62 eV (28%)"}, "desorption_barrier_of_the_by_product_eV": {"r²SCAN+rVV10": 0.6, "rev-vdW-DF2": 0.53, "optB88-vdW": 0.63, "HSE06-D3(BJ)": 0.62, "ωB97M-V": 0.54, "spread": "0.10 eV (17%)"}, "vibrations": "calculated and estimated", "notes_on_the_results": {"doubts": ["Its saddle is very loose, or another motion's."]}}, "other_reactions": [{"r²SCAN+rVV10": {"reaction_energy_eV": -3.57}}], "notes_on_the_results": {"doubts": ["The face has rearranged under the bound molecule, in that 1 of its Hf–O and 1 of its O–H bonds parted. The binding includes that, and no barrier to it was searched for.", "D3's coefficients for Mo switch near these structures, by a step of about 0.10 eV for each such atom, so HSE06-D3(BJ)'s values are less sure."]}}}, "inhibitor_on_the_clean_surfaces": {"Mo(110)": {"cell": "1.12 nm², 64 atoms before the gas, 3×3 k-points and 510 eV", "whole_molecule": {"held_by": "6 bonds between its C and the face's Mo", "shortest_distances_Å": {"its C to the face's Mo": 2.14}, "its_most_stretched_bond": "C–C, by 17%", "bader_charge_of_the_bound_molecule_e": -1.14, "binding_energy_eV": {"r²SCAN+rVV10": -4.51, "rev-vdW-DF2": -4.14, "optB88-vdW": -4.0, "spread": "0.51 eV (11%)"}, "vibrations": "calculated", "desorption": {"log10_prefactor_per_second_at_400_C": 18.6, "log10_rate_constant_per_second": {"r²SCAN+rVV10": [-24.5, -14.9, -8.8], "rev-vdW-DF2": [-20.9, -12.1, -6.5], "optB88-vdW": [-19.6, -11.0, -5.7], "spread": [4.9, 3.9, 3.1]}}}, "fastest_reaction_by_r²SCAN+rVV10_at_400_C": {"equation": "hexyne → C₆H₉* + H*, by C–H scission", "doubts": ["Some of these results are doubtful; see the notes after them."], "sort": "scission of one of its C–H bonds", "lengths_at_its_top_Å": {"C–H, parting": 1.64}, "bader_charge_of_the_gas's_atoms_at_its_end_e": -1.77, "reaction_energy_eV": {"r²SCAN+rVV10": -4.54, "rev-vdW-DF2": -4.16, "optB88-vdW": -4.0, "spread": "0.54 eV (12%)"}, "vibrations": "calculated", "log10_prefactor_per_second_at_400_C": 13.3, "notes_on_the_results": {"doubts": ["By r²SCAN+rVV10 at 400 °C its H could return within a second, so its rate holds only if that H is carried off.", "Its reaction energy is that of a lower form of the product, to which no way was calculated."]}}}, "HfO₂": {"cell": "1.19 nm², 105 atoms before the gas, 1×1 k-points and 540 eV", "whole_molecule": {"held_by": "no bond or hydrogen bond, going by distances", "shortest_distances_Å": {"its C to the face's Hf": 2.91}, "bader_charge_of_the_bound_molecule_e": 0.02, "binding_energy_eV": {"r²SCAN+rVV10": -0.95, "rev-vdW-DF2": -0.77, "optB88-vdW": -1.01, "HSE06-D3(BJ)": -1.05, "ωB97M-V": -1.04, "spread": "0.28 eV (29%)"}, "vibrations": "calculated", "desorption": {"log10_prefactor_per_second_at_400_C": 16.7, "log10_rate_constant_per_second": {"r²SCAN+rVV10": [8.8, 10.6, 11.7], "rev-vdW-DF2": [10.6, 12.0, 12.8], "optB88-vdW": [8.3, 10.2, 11.3], "HSE06-D3(BJ)": [7.9, 9.9, 11.1], "ωB97M-V": [8.0, 10.0, 11.2], "spread": [2.7, 2.1, 1.7]}}}, "fastest_reaction_by_r²SCAN+rVV10_at_400_C": {"equation": "O–H* + hexyne → O–(hexyne·H)*", "doubts": ["Some of these results are doubtful; see the notes after them."], "sort": "addition of the face's O–H across its C≡C bond", "lengths_at_its_top_Å": {"O–H, parting": 0.99, "O–H, forming": 1.73, "O–C, forming": 2.08}, "bader_charge_of_the_gas's_atoms_at_its_end_e": 0.55, "reaction_energy_eV": {"r²SCAN+rVV10": -1.93, "rev-vdW-DF2": -1.78, "optB88-vdW": -1.92, "HSE06-D3(BJ)": -2.05, "ωB97M-V": -1.83, "spread": "0.27 eV (14%)"}, "vibrations": "calculated", "log10_prefactor_per_second_at_400_C": 10.8, "notes_on_the_results": {"doubts": ["Its top is that of an earlier step, on the one way that DFT traced back from its path's start, and another way might be lower."]}}}}, "inhibitor_layers": {"Mo(110)": {"form": "a layer of C₆H₉ from hexyne, held by C–Mo bonds (hexyne → C₆H₉* + ½ H₂)", "molecules_in_the_cell": 5, "molecules_per_nm2": 3.3, "height_Å": 4.7, "bonds_to_the_face": {"C–Mo": {"for_each_molecule": 7.2, "mean_Å": 2.26}}, "share_of_the_face_hidden_from_above": 0.96, "widest_opening_from_above_Å": 0.9, "widest_opening_with_one_missing_Å": 2.6, "energy_of_adding_the_first_eV": {"r²SCAN+rVV10": -3.76, "rev-vdW-DF2": -3.53, "optB88-vdW": -3.39, "spread": "0.37 eV (10%)"}, "loss_by_H₂": {"equation": "C₆H₉* + H₂ → hexyne + H*", "doubts": ["Some of these results are doubtful; see the notes after them."], "note": "In r²SCAN+rVV10 its top is crossed far faster than this, and the rate is set by the escape of what leaves.", "reaction_energy_with_the_by_product_adsorbed_eV": {"r²SCAN+rVV10": -1.22, "rev-vdW-DF2": -1.0, "optB88-vdW": -1.0, "spread": "0.22 eV (18%)"}, "reaction_energy_with_the_by_product_in_the_gas_eV": {"r²SCAN+rVV10": 1.8, "rev-vdW-DF2": 1.67, "optB88-vdW": 1.59, "spread": "0.21 eV (12%)"}, "vibrations": "calculated", "log10_rate_per_molecule_per_second": {"r²SCAN+rVV10": [-10.0, -4.3, -1.7], "rev-vdW-DF2": [-7.2, -3.3, -0.9], "optB88-vdW": [-6.4, -2.7, -0.4], "spread": [3.6, 1.6, 1.3]}, "notes_on_the_results": {"doubts": ["One of its bonds parts where no saddle was located, so its saddle is that of another stage.", "Its saddle is very loose, or another motion's.", "The layer is crowded, in that its weakest molecule gains 1.1 eV less than a lone one in r²SCAN+rVV10. Any one molecule's loss can relieve that, so a fast loss may only thin the layer."]}}}, "HfO₂": {"no_layer": "No layer was built, since by r²SCAN+rVV10 the whole molecule leaves within a second even at 100 °C, and no reaction that was found would leave a lasting product within an hour at 1 kPa and up to 400 °C."}}, "precursor_on_a_full_layer": {"Mo(110)": {"cell": "1.54 nm², with 163 atoms in the slab and its layer, 2×2 k-points and a cutoff of 510 eV", "doubts": ["Some of these results are doubtful; see the notes after them."], "not_searched": ["No attack on the inhibitor was searched, since none of the usual sorts suits it and this precursor."], "whole_molecule": {"held_by": "the charge that it has traded with the surface, with no bond or hydrogen bond, going by distances", "shortest_distances_Å": {"its Cl to an inhibitor's H": 2.65}, "height_of_its_Mo_above_the_undisturbed_layer's_highest_heavy_atom_Å": 2.5, "bader_charge_of_the_bound_molecule_e": -0.77, "binding_energy_eV": {"r²SCAN+rVV10": -1.66, "rev-vdW-DF2": -1.29, "optB88-vdW": -1.53, "spread": "0.37 eV (22%)"}, "vibrations": "estimated", "desorption": {"log10_prefactor_per_second_at_400_C": 16.8, "log10_rate_constant_per_second": {"r²SCAN+rVV10": [2.2, 5.5, 7.5], "rev-vdW-DF2": [5.8, 8.3, 9.8], "optB88-vdW": [3.5, 6.5, 8.4], "spread": [3.6, 2.8, 2.3]}}}, "notes_on_the_results": {"doubts": ["The bound precursor is partly or wholly an ion, with no bond to the face or the layer. Such ions repel, so this binding holds only for about one to a cell, and doesn't show that they would fill the sites. No hybrid checked that transfer of charge, which semilocal functionals tend to overstate."]}}}, "precursor_on_a_layer_with_one_molecule_missing": {"Mo(110)": {"cell": "1.54 nm², with 148 atoms in the slab and its layer, 2×2 k-points and a cutoff of 510 eV", "not_searched": ["No further reaction was searched, since in the learned potential the precursor reacts freely with the face itself."], "whole_molecule": {"held_by": "bonding of its Mo to the face's Mo and bonding of its Cl to the face's Mo", "shortest_distances_Å": {"its Cl to the face's Mo": 2.41, "its Mo to the face's Mo": 2.6}, "height_of_its_Mo_above_the_undisturbed_layer's_highest_heavy_atom_Å": -1.6, "bader_charge_of_the_bound_molecule_e": -1.86, "binding_energy_eV": {"r²SCAN+rVV10": -5.07, "rev-vdW-DF2": -4.49, "optB88-vdW": -4.46, "spread": "0.61 eV (12%)"}, "vibrations": "estimated", "desorption": {"log10_prefactor_per_second_at_400_C": 18.1, "log10_rate_constant_per_second": {"r²SCAN+rVV10": [-29.5, -18.9, -12.2], "rev-vdW-DF2": [-23.9, -14.5, -8.6], "optB88-vdW": [-23.6, -14.3, -8.4], "spread": [5.9, 4.6, 3.8]}}}, "fastest_reaction_by_r²SCAN+rVV10_at_400_C": {"equation": "MoCl₅ → MoCl₄* + Cl*, where the product has changes beyond this equation (1 more Cl parted from the Mo)", "doubts": ["Some of these results are doubtful; see the notes after them."], "sort": "scission of its Mo–Cl bond", "lengths_at_its_top_Å": {"Mo–Cl, parting": 3.05}, "reaction_energy_eV": {"r²SCAN+rVV10": -5.47, "rev-vdW-DF2": -4.9, "optB88-vdW": -4.83, "spread": "0.64 eV (12%)"}, "vibrations": "from the clean face and estimated", "log10_prefactor_per_second_at_400_C": 13.2, "notes_on_the_results": {"doubts": ["By r²SCAN+rVV10 at 400 °C its product mostly falls back, so its rate rests on the assumed further step, and would be higher if that is quicker, as when its parts move apart on the metal or one of them desorbs.", "Its saddle wasn't followed down to the reactants and the products.", "Other bonds changed too, or an inhibitor was pushed up, and the energies include that."]}}, "other_reactions": [{"equation": "MoCl₅ → its products* (Mo–Cl parted)", "doubts": ["Some of these results are doubtful; see the notes after them."], "r²SCAN+rVV10": {"reaction_energy_eV": -3.79}, "notes_on_the_results": {"doubts": ["No barrier was found.", "At 400 °C its product mostly falls back.", "That nothing hinders its way from the gas is the learned potential's finding alone."]}}]}}, "comparison": {"about": "These are calculated steps on ideal slabs, and no forecast of whether or where a film grows, even where the methods agree. A rule that we built on such steps called 22 of 50 published cases of selective deposition rightly (44%), where always saying “no selectivity” gets 25. What follows comes from the same states as the rates above. The precursor's uptake is how often an empty site gains it for at least a second. Where the bound molecule stays that long, every collision is assumed to count, less any that a calculated saddle before that state turns back. Otherwise it's the collisions times the chance of its likeliest reaction that leaves its central atom there. It has a range where a product can fall back or carry that atom off, or where the whole molecule, if it ignored its neighbours, would fill most sites but leaves within a second, as the further step that uses that state up takes a second or no time. Where r²SCAN+rVV10 has a by-product leave within that second, its calculated exit is the further step, and gives no range. By our own criterion the inhibitor stays where a lone molecule takes the layer's form within 100 s at 100 Pa, and then can't return to the gas within a second. A form that loses an H to a metal, or an acidic one to a bare metallic nitride's N or a metal's adsorbed O (whose hop to the metal is assumed), stays instead unless it's over 0.2 eV uphill in free energy, with that H adsorbed or gone as H₂ at 0.1 Pa, and always where we lack the H's energy. The layer is then taken to be complete, unless heat removes one of its molecules, or takes one over the top of a scission on a metal (other than a β hydrogen's), within a second, which may only thin it, and the precursor then has no rate. Nor has it where a form that wouldn't last crosses such a top, or loses one of two fragments other than H, sooner than it returns to the gas. Otherwise, where no form stays the surface is taken to be clean, though a few molecules may still break there, and where only another form does, whose layer wasn't calculated, the precursor has no rate. A layer is full by our own cut-off on what a further molecule gains, and a missing molecule's site is as it was before the inhibitor came. Further bonds, cross-links and reactions of a molecule's leftover ligands are left out, and only a few sorts of loss were searched. A form that has given off a by-product is assumed not to return, though on a hydroxylated oxide it might, by taking a neighbouring OH's proton.", "the_inhibitor's_fate": {"Mo(110)": {"note": "These leave out its decomposition, which has no calculated rate.", "r²SCAN+rVV10": ["stays unless it decomposes", "stays unless it decomposes", "stays unless it decomposes"], "rev-vdW-DF2": ["stays unless it decomposes", "stays unless it decomposes", "stays unless it decomposes"], "optB88-vdW": ["stays unless it decomposes", "stays unless it decomposes", "stays unless it decomposes"]}, "HfO₂": {"r²SCAN+rVV10": ["reacts too slowly to stay", "reacts too slowly to stay", "reacts too slowly to stay"], "rev-vdW-DF2": ["reacts too slowly to stay", "reacts too slowly to stay", "reacts too slowly to stay"], "optB88-vdW": ["reacts too slowly to stay", "reacts too slowly to stay", "reacts too slowly to stay"], "HSE06-D3(BJ)": ["reacts too slowly to stay", "reacts too slowly to stay", "reacts too slowly to stay"], "ωB97M-V": ["reacts too slowly to stay", "reacts too slowly to stay", "reacts too slowly to stay"]}}, "log10_of_the_precursor's_uptake_on_Mo(110)_over_that_on_HfO₂": {"without the inhibitor": {"r²SCAN+rVV10": [0.0, 0.0, 0.0], "rev-vdW-DF2": [0.0, 0.0, 0.0], "optB88-vdW": [0.0, 0.0, 0.0], "spread": [0.0, 0.0, 0.0]}}, "at_400_C": {"the inhibitor": "By r²SCAN+rVV10, on Mo(110) the inhibitor stays unless it decomposes, and on HfO₂ it reacts too slowly to stay. On Mo(110) one more molecule would still lower the free energy, by about 0.5 eV, so a real layer may be denser, and may block better. On Mo(110) no rate is given for the layer's loss by heat. The film's own surface is like Mo(110), so in this model further doses of the inhibitor would fare on the film as they do there.", "without the inhibitor": "By r²SCAN+rVV10, on Mo(110) the precursor binds by 6.8 eV and stays, and is assumed to be taken up at every collision, which is an upper limit, as any barrier on its way in is left out. On HfO₂ the precursor binds by 2.9 eV and stays, and is assumed to be taken up at every collision, which is an upper limit, as any barrier on its way in is left out. On HfO₂ the face has to rearrange to reach its bound state. Its calculated uptake is within tenfold on the two by all 3 methods. It's over 1 s⁻¹ on both by all 3 methods."}}, "run_times": {"about": "Measured hours of all the calculations that this pair draws on, most of which other records share. A card is a GPU.", "programs": ["dft", "dft", "PET-MAD-S 1.6.0", "simple-dftd3 1.7"], "r²SCAN+rVV10": {"core_hours": 1081.99, "card_hours": 0.27}, "rev-vdW-DF2": {"core_hours": 104.87}, "optB88-vdW": {"core_hours": 101.73}, "HSE06-D3(BJ)": {"core_hours": 4.59, "card_hours": 0.09}, "ωB97M-V": {"core_hours": 12.99, "card_hours": 0.22}, "searches, and other runs": {"core_hours": 296.57, "card_hours": 0.16}}}